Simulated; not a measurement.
{"formula": "EuH2P2O7", "space_group": "C2/c", "property": "relaxed structure and formation energy", "method": {"name": "r²SCAN", "program": "dft", "known_error": "On oxides and halides in our tests, it missed measured formation enthalpies by 0.07 eV per atom and volumes by 1% on average. Its competing phases and elements may have used any of our builds. Put on one zero, their energies agreed within 0.13 meV per atom in nine of ten, but about one magnetic run in fifty ended in another state."}, "notes": ["A learned potential took the relaxation's first steps, and DFT finished it. No distortion of lower symmetry was looked for, except any that an order of spins or orbitals brings, so the crystal may be unstable against one.", "The hull is built from a list of measured and predicted phases of these elements, in the same method. Most of those were relaxed by a learned potential and then loosely by DFT, which in a few left the potential's cell as it was.", "A label such as O1 counts that element's sites, in the structure's order.", "Our list of phases has no other structure of this formula, so none was compared.", "r²SCAN can make the volume of a compound of divalent Eu 5% too small.", "r²SCAN can choose the wrong magnetic order, or give one to a crystal that really has none."], "caution": "Some of these results are doubtful; see the notes after them.", "values": {"formation_energy_eV_per_atom": -2.285, "energy_above_hull_meV_per_atom": 42, "cohesive_energy_eV_per_atom": 5.08, "band_gap_eV": 0.67, "gap_is_direct": true, "least_direct_gap_eV": 0.67, "density_g_per_cm3": 3.45, "volume_Å3_per_atom": 13.15, "magnetic_order": "ferromagnetic", "kind_of_order_is_decided_in_this_method": false, "net_moment_μB_per_formula_unit": 7.0, "dimensions_of_bonding": 3, "is_polar": false, "nearest_neighbours_Å": {"H–O": 1.02, "P–O": 1.48, "Eu–O": 2.41}, "neighbours": {"Eu": "6 O (2 at 2.41, 2 at 2.52 and 2 at 2.60 Å) [EuO₆ octahedron, angles 82 to 98°]", "H": "1 O at 1.02 Å, facing 1 O at 1.55 Å (O–H···O 178°)", "P": "4 O at 1.48 to 1.61 Å", "O1": "2 P at 1.61 Å (127° apart)", "O2 and O4": "1 P at 1.48 to 1.50 Å and 1 Eu at 2.41 to 2.52 Å", "O3": "1 H at 1.02 Å, 1 P at 1.59 Å and 1 Eu at 2.60 Å"}, "lowest_mixture_of_other_formulas": [{"formula": "Eu2P3O10", "space_group": "Cm", "share_of_atoms": 0.625, "formation_energy_eV_per_atom": -2.863, "structure_is_by_analogy": true}, {"formula": "(H3PO4)2·H2O", "space_group": "P2_1/c", "share_of_atoms": 0.352, "formation_energy_eV_per_atom": -1.527, "structure_is_from": "the Materials Project"}, {"formula": "PH3", "space_group": "Pnma", "share_of_atoms": 0.018, "formation_energy_eV_per_atom": -0.032, "structure_is_from": "our own calculations"}, {"formula": "H2", "share_of_atoms": 0.005}], "energy_above_that_mixture_meV_per_atom": 42}, "structure": {"cell": {"a": 7.564, "b": 8.291, "c": 10.245, "beta": 100.81}, "sites": [["Eu", "4a", 0, 0, 0], ["H", "8f", 0.2243, 0.2931, 0.1611], ["P", "8f", 0.161, 0.391, 0.6934], ["O", "4e", 0, 0.5223, 0.25], ["O", "8f", 0.0904, 0.2552, 0.6043], ["O", "8f", 0.2074, 0.1737, 0.1778], ["O", "8f", 0.2425, 0.0259, 0.8622]], "relaxed_in": "r²SCAN", "before_relaxation": {"source": "a guess, made by putting other elements into another crystal's structure, and relaxing or resizing it with learned potentials", "space_group": "C2/c", "cell": {"a": 7.686, "b": 8.312, "c": 10.147, "beta": 100.95}, "sites": [["Eu", "4a", 0, 0, 0], ["H", "8f", 0.224, 0.2912, 0.1601], ["P", "8f", 0.1584, 0.3914, 0.6925], ["O", "4e", 0, 0.5233, 0.25], ["O", "8f", 0.0891, 0.2547, 0.6039], ["O", "8f", 0.2104, 0.172, 0.1778], ["O", "8f", 0.2476, 0.0249, 0.8651]]}}, "notes_on_the_results": {"notes": ["The lowest orders that were compared lie within 1 meV per magnetic atom of each other, so in this method the crystal would order only below about 10 K, if at all, unless other pairs of spins couple more strongly.", "Through its 6 O, Eu shares corners with 6 P. Through its 4 O, P shares corners with 3 Eu and 1 P (P–O–P 127°).", "The formation energy is relative to distorted bcc Eu (antiferromagnetic in r²SCAN), H₂ molecules, black P (measured enthalpies usually start from red P or else from white P, which lies higher) and O₂ molecules.", "The relaxed crystal is itself among the listed phases, one built by analogy with a form of CaH₂P₂O₇.", "Going by its formulas, the lowest mixture of competing phases holds more trivalent Eu than the crystal does. r²SCAN binds that ion too weakly, and so puts the crystal too low against that mixture.", "The magnetic order is undecided, since the lowest states are too close to rank with confidence.", "The gap depends on the order: in r²SCAN and on the same k-points, another state, with opposed spins and no net moment, has a gap that is 0.08 eV wider.", "The band gap is direct, at Γ. Both edges of the gap belong to the majority spin. r²SCAN puts europium's filled 4f states too high, so the real gap may be much wider than r²SCAN's."]}, "run_times": {"relaxation_and_ground_state": ["The learned potential PET-OMat, first guess at the structure, which DFT may not use (24 atoms): 10 s on 4 vCPUs (AMD EPYC).", "r²SCAN single point (24 atoms, 30 k-points, spin-polarised): 35 s on 4 vCPUs (Intel Xeon).", "r²SCAN single point, 14 runs (spin-polarised): from 7 s (24 atoms, 72 k-points, light settings) to 62 s (48 atoms, 32 k-points, light settings) on 16 vCPUs, summing to 5.8 min.", "r²SCAN relaxation (24 atoms, 64 k-points, spin-polarised, 10 steps): 38 s on 16 vCPUs (Intel Xeon).", "r²SCAN single point with band energies, 2 runs (24 atoms, 120 k-points, spin-polarised): 36 s (bands at 20 k-points) and 56 s (bands at 134 k-points) on 16 vCPUs (Intel Xeon).", "Together these used 2.2 vCPU-hours."]}}